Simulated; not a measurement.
{"formula": "SrIrIn6", "space_group": "Pmma", "property": "Mössbauer parameters", "of": {"nucleus": "193Ir"}, "method": {"name": "r²SCAN", "program": "dft", "known_error": "These runs use's own PAW data, which differ from the ground state's."}, "notes": ["Spin–orbit coupling is left out, which can move the gradients at and beside Ir and In. In our tests it moved some heavy elements' by next to nothing, and Bi's in Bi₂Se₃ by over half."], "values": {"sites": {"Ir": {"isomer_shift_mm_per_s": -0.56, "quadrupole_splitting_mm_per_s": -0.86, "Vzz_1e21_V_per_m2": -5.19, "asymmetry": 0.69, "Vzz_axis": "along b"}}}, "structure": {"cell": {"a": 8.554, "b": 4.376, "c": 10.613}, "sites": [["Sr", "2e", 0.25, 0, 0.2937], ["Ir", "2e", 0.25, 0, 0.8579], ["In", "2a", 0, 0, 0], ["In", "2d", 0, 0.5, 0.5], ["In", "2e", 0.25, 0, 0.6021], ["In", "2f", 0.25, 0.5, 0.0428], ["In", "4j", 0.0612, 0.5, 0.7802]], "relaxed_in": "r²SCAN", "starting_structure": "a calculated one from the Open Quantum Materials Database"}, "ground_state": {"method": "r²SCAN", "program": "dft", "energy_above_hull_meV_per_atom": 0, "magnetic_order": "none"}, "notes_on_the_results": {"notes": ["The parameters are for atoms at rest. Velocities are for the γ ray of 73 keV. The splitting has the sign of eQVzz, for the ground level's tabulated quadrupole moment Q of +751 mb (Stone, IAEA, INDC(NDS)-0833, 2021).", "By Löwdin's projections in the DFT code, Ir's d orbitals hold 8.20 electrons, and dxy + dx²−y² − (dxz + dyz)/2 − dz² is −0.08, with z along the axis of Vzz. These counts move charge from anions to cations, so they compare only between sites with like neighbours, and to about 0.03 electron. A positive imbalance makes Vzz more positive, but uneven p orbitals, which aren't counted, often outweigh it.", "The isomer shift is against Ir metal, from the density at the nucleus by a straight line that is fitted to the measured shifts of 7 sites. So few sites make the known error itself unsure, and five of them are complex ions, which we calculated in salts of our own choice."]}, "run_times": {"this_property": ["r²SCAN single point with electric field gradients (16 atoms, 480 k-points): 3.1 min on 4 vCPUs (Intel Xeon).", "r²SCAN single point with electric field gradients on a coarser k-mesh as a check (16 atoms, 240 k-points): 2.0 min on 4 vCPUs (Intel Xeon).", "r²SCAN single point (16 atoms, 240 k-points): 20 s on 16 vCPUs (AMD EPYC).", "Together these used 26 vCPU-minutes."]}}